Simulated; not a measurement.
{"formula": "La2NpO6", "space_group": "C2/m", "property": "orbital make-up of the electronic states", "method": {"name": "r²SCAN+U (U = 1 eV on Np), with Löwdin's projections of the states", "program": "dft", "known_error": "We haven't tested it with a U on an f shell, and without a U another choice of orbitals often changes a share by 10 to 60% of itself, and typically moves a centre by 0.1 eV, or by 0.3 for an early metal's d and 0.7 for a metal's p."}, "notes": ["The DFT code projects the states on free atoms' orbitals, made orthogonal by Löwdin's method, and our own script averages over energy, so counts and shares are approximate.", "A shell's centre is the mean energy of the middle 80% of its filled states, over all its element's atoms, and its marks are the means around their 10% and 90% points. Its count includes its share of the bonds, so a formally empty shell has one too.", "What a shell has below the lowest energy that is counted, as in the 2s bands of N, O and F, is left out, so its count can be short.", "Energies are from the valence-band top, and states are counted down to −12 eV. A shell may have gaps between its marks, so its centre is a mean and needn't be a level. Weight in a distant band can pull a mark far out, and the centre too.", "The U lowers the filled states of the shell that it acts on and raises the empty ones, so these figures depend on its size.", "In reality the 5f states of Np are much changed by spin–orbit coupling and by correlation, which are left out, so their figures are only a rough guide.", "The shares of the highest filled and the lowest empty state are means over any states that are degenerate with them. Those within 0.3 eV can differ, since a flatter band nearby can outweigh that state.", "The rest of the states lies in shells that aren't named, such as most elements' outer s, or in no orbital, as between the atoms. Most metals' empty p shells aren't projected on, so their neighbours' counts and shares take in part of that weight.", "The d shells of La and Np are wide enough to take in part of the neighbours' states, so their weight in the filled states can be too high.", "The f shell of La is empty in the free atom, so its count is mixed in from other states, and its weight in the filled states depends much on the projection.", "The remaining notes are on the crystal's structure and ground state.", "The crystal lies 28 meV per atom above another structure of this formula, one built by analogy with a form of La₂MoO₆, in space group Cc.", "The ground state's moments on neptunium are the spins alone, without the orbital moments that spin–orbit coupling brings. The real moments on neptunium, and their order, may be quite different, or they may vanish.", "With spin–orbit coupling a gap in r²SCAN+U is usually too narrow, so it needn't be nearer the real one than the gap without.", "r²SCAN+U can choose the wrong magnetic order, or give one to a crystal that really has none."], "caution": "The crystal's structure or ground state is in some doubt; see the notes after the results.", "structure": {"cell": {"a": 6.677, "b": 4.106, "c": 9.467, "beta": 90.63}, "sites": [["La", "4i", 0.3302, 0, 0.3354], ["Np", "2a", 0, 0, 0], ["O", "4i", 0.0088, 0, 0.7966], ["O", "4i", 0.3257, 0, 0.0526], ["O", "4i", 0.3298, 0, 0.5952]], "relaxed_in": "r²SCAN+U (U = 1 eV on Np)", "starting_structure": "a calculated one, made by putting other elements into a structure from the Materials Project or the Crystallography Open Database and relaxing it with the learned potential PET-OMat"}, "values": {"filled_shells": {"La 5d": {"electrons_per_atom": 1.1, "centre_eV": -2.6, "lower_mark_eV": -4.4, "upper_mark_eV": -1.3}, "La 4f": {"electrons_per_atom": 0.2, "centre_eV": -1.63, "lower_mark_eV": -3.2, "upper_mark_eV": -1.0}, "Np 6d": {"electrons_per_atom": 1.5, "centre_eV": -4.19, "lower_mark_eV": -4.9, "upper_mark_eV": -2.1}, "Np 5f": {"electrons_per_atom": 3.5, "centre_eV": -2.25, "lower_mark_eV": -3.8, "upper_mark_eV": -0.8}, "O 2p": {"electrons_per_atom": 4.6, "centre_eV": -2.5, "lower_mark_eV": -4.5, "upper_mark_eV": -1.0}}, "shares_within_0.3_eV_of_the_valence_band_top_percent": {"Np 5f": 49, "O 2p": 48, "the rest": 2}, "shares_within_0.3_eV_of_the_conduction_band_bottom_percent": {"Np 5f": 88, "O 2p": 9, "the rest": 2}, "shares_of_the_highest_filled_state_percent": {"Np 5f": 53, "O 2p": 44, "the rest": 2}, "shares_of_the_lowest_empty_state_percent": {"Np 5f": 90, "O 2p": 8, "La 5d": 1, "the rest": 1}, "other_spins_edge_below_the_valence_band_top_eV": 0.56, "other_spins_edge_above_the_conduction_band_bottom_eV": 0.51, "top_and_bottom_have_opposite_spins": false}, "ground_state": {"method": "r²SCAN+U", "program": "dft", "energy_above_hull_meV_per_atom": 28, "magnetic_order": "ferromagnetic", "kind_of_order_is_decided_in_this_method": false}, "notes_on_the_results": {"notes": ["The remaining notes are on the crystal's structure and ground state.", "The crystal's relaxation began in space group P-3m1 with 9 atoms in the primitive cell, and didn't keep that symmetry.", "The magnetic order is undecided, since the lowest states are too close to rank with confidence.", "The electrons with a U may settle in several states, and this is the lowest that a search found in this cell. An order of f orbitals can distort a crystal far more here than it really does."]}, "run_times": {"this_property": ["r²SCAN+U single point with density of states (9 atoms, 243 k-points, 1,536-point k-mesh for the density of states, spin-polarised): 88 s on 16 vCPUs (Intel Xeon)."]}}